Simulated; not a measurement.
{"formula": "Sr2NiUO6", "space_group": "P2_1/c", "property": "infrared spectrum", "method": {"name": "r²SCAN+U (U = 2.4 eV on Ni and 1 eV on uranium), from the harmonic vibrations at Γ and the Born charges, with those charges from Berry phases, and with the electronic permittivity in HSE06", "program": "dft", "known_error": "In our tests of r²SCAN on 200 measured infrared and Raman lines of 41 crystals, half of the frequencies were within 1.6% and nine in ten within 7%, soft ones worst, but no intensity was compared with a measurement; none of those tests was on a magnet."}, "notes": ["In our tests HSE06's electronic permittivity was 5% below the measured one in MnO, and 7 to 25% below PBEsol+U's in four oxides.", "By symmetry, the optical modes are 12Ag + 12Bg, seen in Raman spectra alone; and 17Au + 16Bu, seen in infrared spectra alone.", "Only a few kinds of bond are examined in naming a mode's motion, so it may also stretch others.", "The lines are at their harmonic, transverse frequencies. Stability away from Γ wasn't calculated. Intensities are areas, averaged over directions and for a mole of the formula as it's written. A relative one has the largest as 100, and is null where symmetry forbids the line. Brackets give the direction of the field that is absorbed. Only the main shares of the kinetic energy are given.", "The values leave out spin–orbit coupling.", "The remaining notes are on the crystal's structure and ground state.", "In our tests on oxides of divalent Mn or Ni, the gap in r²SCAN with a U was mostly too narrow, by up to 1.8 eV.", "With spin–orbit coupling a gap in r²SCAN+U is usually too narrow, so it needn't be nearer the real one than the gap without.", "r²SCAN+U can choose the wrong magnetic order, or give one to a crystal that really has none."], "caution": "Some of these results are doubtful; see the notes after them.", "structure": {"cell": {"a": 5.776, "b": 5.791, "c": 9.968, "beta": 125.13}, "sites": [["Sr", "4e", 0.2412, 0.0319, 0.7482], ["Ni", "2a", 0, 0, 0], ["U", "2d", 0.5, 0, 0.5], ["O", "4e", 0.1795, 0.2144, 0.4638], ["O", "4e", 0.2472, 0.7165, 0.4616], ["O", "4e", 0.322, 0.0157, 0.2504]], "relaxed_in": "r²SCAN+U (U = 2.4 eV on Ni and 1 eV on uranium)", "starting_structure": "a calculated one from the Materials Project"}, "values": {"infrared_active_lines": 33, "strongest_line_cm-1": 546, "its_intensity_km_per_mol": 1483, "total_intensity_km_per_mol": 7557, "highest_polar_longitudinal_frequency_cm-1": 692, "lines": [{"frequency_cm-1": 76, "symmetry": "Au (∥ b)", "relative_intensity": 0, "raman_active": false, "kinetic_energy": "U 46%, Sr 41%"}, {"frequency_cm-1": 84, "symmetry": "Bu (⊥ b)", "relative_intensity": 0, "raman_active": false, "kinetic_energy": "U 51%, Sr 39%"}, {"frequency_cm-1": 92, "symmetry": "Ag", "relative_intensity": null, "raman_active": true, "kinetic_energy": "Sr 74%, O 26%"}, {"frequency_cm-1": 106, "symmetry": "Au (∥ b)", "relative_intensity": 0, "raman_active": false, "kinetic_energy": "Sr 88%"}, {"frequency_cm-1": 109, "symmetry": "Ag", "relative_intensity": null, "raman_active": true, "kinetic_energy": "Sr 56%, O 44%"}, {"frequency_cm-1": 112, "symmetry": "Bg", "relative_intensity": null, "raman_active": true, "kinetic_energy": "Sr 96%"}, {"frequency_cm-1": 127, "symmetry": "Bg", "relative_intensity": null, "raman_active": true, "kinetic_energy": "Sr 60%, O 40%"}, {"frequency_cm-1": 130, "symmetry": "Bu (⊥ b)", "relative_intensity": 4, "raman_active": false, "kinetic_energy": "Sr 51%, U 18%, Ni 18%"}, {"frequency_cm-1": 131, "symmetry": "Ag", "relative_intensity": null, "raman_active": true, "kinetic_energy": "Sr 96%"}, {"frequency_cm-1": 131, "symmetry": "Au (∥ b)", "relative_intensity": 9, "raman_active": false, "kinetic_energy": "Sr 53%, U 24%"}, {"frequency_cm-1": 134, "symmetry": "Bg", "relative_intensity": null, "raman_active": true, "kinetic_energy": "O 90%"}, {"frequency_cm-1": 136, "symmetry": "Bu (⊥ b)", "relative_intensity": 13, "raman_active": false, "kinetic_energy": "Sr 64%, U 22%"}, {"frequency_cm-1": 137, "symmetry": "Au (∥ b)", "relative_intensity": 1, "raman_active": false, "kinetic_energy": "U 80%"}, {"frequency_cm-1": 143, "symmetry": "Bg", "relative_intensity": null, "raman_active": true, "kinetic_energy": "O 61%, Sr 39%"}, {"frequency_cm-1": 150, "symmetry": "Bu (⊥ b)", "relative_intensity": 9, "raman_active": false, "kinetic_energy": "Sr 61%, U 15%"}, {"frequency_cm-1": 150, "symmetry": "Au (∥ b)", "relative_intensity": 3, "raman_active": false, "kinetic_energy": "Sr 54%, Ni 25%"}, {"frequency_cm-1": 156, "symmetry": "Bg", "relative_intensity": null, "raman_active": true, "kinetic_energy": "Sr 84%, O 16%"}, {"frequency_cm-1": 168, "symmetry": "Ag", "relative_intensity": null, "raman_active": true, "kinetic_energy": "Sr 65%, O 35%"}, {"frequency_cm-1": 193, "symmetry": "Au (∥ b)", "relative_intensity": 0, "raman_active": false, "kinetic_energy": "Ni 80%, O 17%"}, {"frequency_cm-1": 203, "symmetry": "Bu (⊥ b)", "relative_intensity": 0, "raman_active": false, "kinetic_energy": "Ni 50%, O 28%"}, {"frequency_cm-1": 220, "symmetry": "Ag", "relative_intensity": null, "raman_active": true, "kinetic_energy": "O 97%"}, {"frequency_cm-1": 221, "symmetry": "Au (∥ b)", "relative_intensity": 4, "raman_active": false, "kinetic_energy": "Ni 76%, U 18%"}, {"frequency_cm-1": 221, "symmetry": "Bu (⊥ b)", "relative_intensity": 8, "raman_active": false, "kinetic_energy": "Ni 79%, U 18%"}, {"frequency_cm-1": 223, "symmetry": "Au (∥ b)", "relative_intensity": 0, "raman_active": false, "kinetic_energy": "Ni 54%, Sr 20%"}, {"frequency_cm-1": 225, "symmetry": "Bu (⊥ b)", "relative_intensity": 6, "raman_active": false, "kinetic_energy": "Ni 76%, U 18%"}, {"frequency_cm-1": 246, "symmetry": "Au (∥ b)", "relative_intensity": 0, "raman_active": false, "kinetic_energy": "O 94%"}, {"frequency_cm-1": 248, "symmetry": "Ag", "relative_intensity": null, "raman_active": true, "kinetic_energy": "O 96%"}, {"frequency_cm-1": 253, "symmetry": "Au (∥ b)", "relative_intensity": 0, "raman_active": false, "kinetic_energy": "O 89%"}, {"frequency_cm-1": 264, "symmetry": "Bu (⊥ b)", "relative_intensity": 8, "raman_active": false, "kinetic_energy": "O 90%"}, {"frequency_cm-1": 265, "symmetry": "Bg", "relative_intensity": null, "raman_active": true, "kinetic_energy": "O 92%"}, {"frequency_cm-1": 272, "symmetry": "Bu (⊥ b)", "relative_intensity": 15, "raman_active": false, "kinetic_energy": "O 77%"}, {"frequency_cm-1": 282, "symmetry": "Ag", "relative_intensity": null, "raman_active": true, "kinetic_energy": "O 99%"}, {"frequency_cm-1": 292, "symmetry": "Bu (⊥ b)", "relative_intensity": 3, "raman_active": false, "kinetic_energy": "O 73%, Ni 19%"}, {"frequency_cm-1": 292, "symmetry": "Au (∥ b)", "relative_intensity": 41, "raman_active": false, "kinetic_energy": "O 77%"}, {"frequency_cm-1": 310, "symmetry": "Bg", "relative_intensity": null, "raman_active": true, "kinetic_energy": "O 98%"}, {"frequency_cm-1": 310, "symmetry": "Au (∥ b)", "relative_intensity": 2, "raman_active": false, "kinetic_energy": "O 88%"}, {"frequency_cm-1": 322, "symmetry": "Bu (⊥ b)", "relative_intensity": 28, "raman_active": false, "kinetic_energy": "O 89%"}, {"frequency_cm-1": 328, "symmetry": "Bu (⊥ b)", "relative_intensity": 33, "raman_active": false, "kinetic_energy": "O 89%"}, {"frequency_cm-1": 338, "symmetry": "Bu (⊥ b)", "relative_intensity": 18, "raman_active": false, "kinetic_energy": "O 92%"}, {"frequency_cm-1": 339, "symmetry": "Au (∥ b)", "relative_intensity": 2, "raman_active": false, "kinetic_energy": "O 90%"}, {"frequency_cm-1": 363, "symmetry": "Bg", "relative_intensity": null, "raman_active": true, "kinetic_energy": "O 99%"}, {"frequency_cm-1": 370, "symmetry": "Ag", "relative_intensity": null, "raman_active": true, "kinetic_energy": "O 100%"}, {"frequency_cm-1": 371, "symmetry": "Au (∥ b)", "relative_intensity": 3, "raman_active": false, "kinetic_energy": "O 88%"}, {"frequency_cm-1": 375, "symmetry": "Ag", "relative_intensity": null, "raman_active": true, "kinetic_energy": "O 100%"}, {"frequency_cm-1": 397, "symmetry": "Bg", "relative_intensity": null, "raman_active": true, "kinetic_energy": "O 100%"}, {"frequency_cm-1": 417, "symmetry": "Ag", "relative_intensity": null, "raman_active": true, "kinetic_energy": "O 100%", "motion": "stretches U–O and Ni–O"}, {"frequency_cm-1": 422, "symmetry": "Ag", "relative_intensity": null, "raman_active": true, "kinetic_energy": "O 100%", "motion": "stretches U–O and Ni–O"}, {"frequency_cm-1": 433, "symmetry": "Bg", "relative_intensity": null, "raman_active": true, "kinetic_energy": "O 100%", "motion": "stretches U–O"}, {"frequency_cm-1": 546, "symmetry": "Au (∥ b)", "relative_intensity": 100, "raman_active": false, "kinetic_energy": "O 92%", "motion": "stretches U–O and Ni–O"}, {"frequency_cm-1": 547, "symmetry": "Bu (⊥ b)", "relative_intensity": 12, "raman_active": false, "kinetic_energy": "O 92%", "motion": "stretches U–O and Ni–O"}, {"frequency_cm-1": 552, "symmetry": "Bu (⊥ b)", "relative_intensity": 97, "raman_active": false, "kinetic_energy": "O 93%", "motion": "stretches U–O and Ni–O"}, {"frequency_cm-1": 556, "symmetry": "Bu (⊥ b)", "relative_intensity": 88, "raman_active": false, "kinetic_energy": "O 92%", "motion": "stretches U–O and Ni–O"}, {"frequency_cm-1": 557, "symmetry": "Au (∥ b)", "relative_intensity": 0, "raman_active": false, "kinetic_energy": "O 92%", "motion": "stretches U–O"}, {"frequency_cm-1": 578, "symmetry": "Au (∥ b)", "relative_intensity": 0, "raman_active": false, "kinetic_energy": "O 90%", "motion": "stretches U–O"}, {"frequency_cm-1": 631, "symmetry": "Bg", "relative_intensity": null, "raman_active": true, "kinetic_energy": "O 99%", "motion": "stretches U–O and Ni–O"}, {"frequency_cm-1": 719, "symmetry": "Bg", "relative_intensity": null, "raman_active": true, "kinetic_energy": "O 100%", "motion": "stretches U–O and Ni–O"}, {"frequency_cm-1": 739, "symmetry": "Ag", "relative_intensity": null, "raman_active": true, "kinetic_energy": "O 100%", "motion": "stretches U–O and Ni–O"}]}, "ground_state": {"method": "r²SCAN+U", "program": "dft", "energy_above_hull_meV_per_atom": 23, "magnetic_order": "antiferromagnetic"}, "notes_on_the_results": {"notes": ["The second strongest line, at 552 cm⁻¹, is 97% as strong as the strongest, so a small error could make them change places.", "The Born charges, as means over directions and each element's atoms, are 2.52 for Sr, 2.59 for Ni, 5.43 for U and −2.18 for O. A line's dipole needn't follow from the mean Born charges, since their principal values run from −3.71 to −1.34 for O."]}, "run_times": {"this_property": ["r²SCAN+U finite-difference Γ-point phonons with their ground state (20 atoms, 60 k-points, spin-polarised): 37 min on 16 vCPUs (AMD EPYC).", "r²SCAN+U single point with Berry-phase polarisation, 31 runs (20 atoms, 100 k-points, spin-polarised): 99 s to 3.5 min each on 16 vCPUs (AMD EPYC), summing to 76 min.", "HSE06 single point (20 atoms, 18 k-points, spin-polarised): 4.1 min on 16 vCPUs (AMD EPYC).", "HSE06 DFPT permittivity and Born charges with their ground state (20 atoms, 18 k-points, spin-polarised): 9.6 min on 32 vCPUs (Intel Xeon).", "Together these used 36 vCPU-hours."]}}